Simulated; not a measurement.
{"formula": "TlP4N7", "space_group": "Pmn2_1", "property": "effective masses", "method": {"name": "r²SCAN without spin–orbit coupling or phonons, as the bare bands' conductivity masses, averaged over each edge's carriers at 300 K", "program": "The DFT code and BoltzTraP2 26.3.1", "known_error": "In our tests against HSE06 with spin–orbit coupling, r²SCAN's mean masses were 8% off for the electrons of 12 semiconductors and 13% off for the holes of nine, which were mostly too light."}, "notes": ["A carrier's mass is the harmonic mean over directions.", "The distance to the next band is the least at one k-point, among the states within 0.1 eV of the edge.", "Spin–orbit coupling on its heavy atoms can change the masses markedly.", "Coordinates of k are in the reciprocal axes of the conventional cell.", "The remaining notes are on the crystal's structure and ground state.", "The gap in r²SCAN is typically 20 to 30% too narrow, by our tests.", "With spin–orbit coupling a gap in r²SCAN is usually too narrow, so it needn't be nearer the real one than the gap without."], "caution": "The crystal's structure or ground state is in some doubt; see the notes after the results.", "structure": {"cell": {"a": 12.23, "b": 4.989, "c": 4.68}, "sites": [["Tl", "2a", 0, 0.2058, 0], ["P", "4b", 0.1191, 0.6738, 0.4984], ["P", "4b", 0.2474, 0.8217, 0.0249], ["N", "2a", 0, 0.7444, 0.6096], ["N", "4b", 0.1346, 0.7526, 0.17], ["N", "4b", 0.1514, 0.3702, 0.5687], ["N", "4b", 0.2136, 0.8795, 0.6729]], "relaxed_in": "r²SCAN", "starting_structure": "a calculated one from the Alexandria database"}, "values": {"electron_mass_mₑ": 1.0, "electron_masses_by_direction_mₑ": {"along a": 0.93, "along b": 1.0, "along c": 1.2}, "electron_density_of_states_mass_mₑ": 1.5, "effective_density_of_conduction_states_at_300_K_per_cm3": 4.5e+19, "conduction_bottom_at": "zone-boundary point k = (0, 0.5, 0)", "distance_to_the_next_conduction_band_eV": 0.1, "hole_mass_mₑ": 1.5, "hole_masses_by_direction_mₑ": {"along a": 0.93, "along b": 1.5, "along c": 4.7}, "hole_density_of_states_mass_mₑ": 4.1, "effective_density_of_valence_states_at_300_K_per_cm3": 2e+20, "valence_top_at": "near k = (0, 0.29, 0.11)", "distance_to_the_next_valence_band_eV": 0.32}, "ground_state": {"method": "r²SCAN", "program": "dft", "energy_above_hull_meV_per_atom": 7, "magnetic_order": "none"}, "notes_on_the_results": {"notes": ["The remaining notes are on the crystal's structure and ground state.", "The crystal lies 7 meV per atom above another structure of this formula, one built by analogy with a form of KP₄N₇, in space group Pnma."]}, "run_times": {"this_property": ["r²SCAN single point with band energies, 6 runs (24 atoms, 32 k-points): from 12 s (bands at 48 k-points) to 49 s (bands at 320 k-points) on 16 vCPUs (AMD EPYC), summing to 2.6 min.", "r²SCAN single point with band energies (24 atoms, 32 k-points, bands at 1 k-point): 18 s on 4 vCPUs (Intel Xeon).", "BoltzTraP2, band interpolation and Boltzmann transport (24 atoms, 6 bands, 636 irreducible k-points): 17 s on 4 vCPUs (AMD EPYC).", "Together these used 44 vCPU-minutes."]}}